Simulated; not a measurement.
{"subject": "Diffusion of one Ru adatom on Co(0001) with a quarter monolayer of N", "series": ["Adatoms on Co(0001) with a quarter monolayer of N, in which the adatom changes", "Ru adatoms on Co(0001), with a quarter monolayer of an adsorbate, in which the adsorbate changes"], "substrate": "The cell has Co₆₄N₄ and one adatom, in 10.06 × 10.06 Å at 60°, and is 23.3 Å high. It was cut from the hcp crystal (a = 2.516 Å in RPBE, and r²SCAN+rVV10's c/a of 1.626), with close-packed rows along x, and its lowest 32 atoms are held. The added element's arrangement is a chosen model, p(2×2) and begun in the hcp hollows, and wasn't compared with others, such as mixed, clustered or misfitted ones. In RPBE the slab's moments of over 0.3 μB are all parallel. The clean slab was relaxed in each semilocal method, also from one random shake, which found nothing lower by over 0.02 eV. No other reconstruction was tried, whatever the real face does.", "method": {"RPBE": "Plane-wave PAW in the DFT code, with a cutoff of 510 eV (the middle of a smooth one), 3 × 3 k-points centred on Γ, Gaussian smearing of 0.15 eV extrapolated to zero, and a dipole correction. Spin is collinear, with a free moment. Each site and saddle is converged to 0.03 eV/Å on DFT's own forces, and each saddle's DFT curvature along its path is negative or nearly zero, unless a doubt says otherwise. Forces had an SCF tolerance of 1e-6 eV an atom, which is looser than the default. Each energy had the default, and the program's search for lower electronic states. In a magnetic slab that search keeps the order of the slab's moments.", "r²SCAN+rVV10": "Converged in the same way at its own lattice constant (-2.1%), with a cutoff of 510 eV. Its points began at RPBE's, and it had no search of its own for other sites or paths.", "search": "The learned potential PET-OMat-S v1.0.0, corrected to this case's 44 RPBE points, proposed the structures. From 9 unlike places it found 4 sites and traced 10 paths between sites. Exchange with the surface's atoms isn't covered. Every energy here is DFT's, but which sites a saddle joins, and the stability of each point in other directions, rest on that corrected potential.", "left_out": "The energies have no zero-point or thermal part, and no spin–orbit coupling. The cell is neutral, and the surface has no defects but those named."}, "known_errors": ["No measurement on a strained, capped, alloyed or partly covered metal was compared. Against 87 measured barriers on flat faces, mostly of metals, r²SCAN+rVV10's median error is 26% (0.08 eV), more often too high than too low, which misses our mark of 20%. Between cases that share an adatom or a substrate and differ by over 0.1 eV, it has the right order in 169 of 186 pairs, with a mean error of 47% of the mean difference. The measurements have errors too, and those of different laboratories sometimes differ severalfold. On the 67 that all three have, the median errors are 25% in r²SCAN+rVV10, 26% in PBEsol and 19% in RPBE.", "Against 26 measured adsorption energies of metal atoms, nearly all on metals, r²SCAN+rVV10's median error is 26% (0.53 eV; always guessing the measured median gives 15%), and it binds too strongly in 21. That misses our mark of 10%.", "A harder search from other starts, begun on another potential, was made for 24 random cases of this sort. It changed none of 31 barriers by over 0.03 eV, and 2 more had a value in only one of the searches. Rearranged structures are only met by chance, and it met one over 0.1 eV below the usual search's lowest in 1 of those cases. In one its lowest site was 1.6 eV (20%) higher.", "In 15 random cases on flat metals, two more layers with a finer k-mesh and more vacuum changed barriers by a mean of 0.01 eV (2% of their mean size) and at most 0.03 eV, and adsorption energies by a mean of 0.04 eV (1% or less of their mean size) and at most 0.14 eV. In 1 case the larger cell gave no barrier. In one more the two cells' lowest sites were unlike structures, 2.8 eV apart.", "In 11 random cases on flat metals, a wider cell changed barriers by a mean of 0.01 eV (3% of their mean size) and at most 0.07 eV, and adsorption energies by a mean of 0.04 eV (1% of their mean size) and at most 0.11 eV. In one more the two cells' lowest sites were unlike structures, 1.1 eV apart."], "meanings": "An adsorption energy is from the clean slab and the free atom, and is negative where the atom binds. A barrier for hopping is the highest saddle on the lowest route that was found from the adatom's lowest site to a copy of it, less that site's energy. A structure counts as rearranged, and not as a site, if an atom of the slab has left its place, or if the adatom lies over 2 Å below where it would touch the slab from above (by covalent radii). The capping N isn't counted in that height, so a site may lie between the caps or under them. At a site the N may have moved to the next hollow, but not off the slab.", "energies_eV": {"barrier for hopping, in the easiest direction": {"RPBE": 0.638, "r²SCAN+rVV10": 1.003}, "adsorption energy": {"RPBE": -4.628, "r²SCAN+rVV10": -5.679}}, "rates_per_second": {"about": "At 25, 100, 250 and 400 °C, for crossing one copy of that saddle from the site that its barrier counts from, by transition-state theory with no tunnelling or recrossing. The prefactors haven't been checked against measurements, and an error of 0.1 eV in a barrier changes a rate 49-fold at 25 °C and 5.6-fold at 400 °C.", "hopping, in the easiest direction": {"prefactor": "6.2e12, 7.8e12, 1.1e13, 1.4e13 (assumed to be kT/h, so these rates may be tenfold off or more)", "RPBE": "1.0e2, 1.9e4, 7.8e6, 2.3e8", "r²SCAN+rVV10": "6.9e-5, 2.2e-1, 2.4e3, 4.3e5"}}, "routes_in_RPBE": {"barrier for hopping, in the easiest direction": "Routes of this height span the whole plane. On the corrected potential one of them has 6 moves, of 1.1, 0.3, 1.6, 0.5, 1.6 and 0.3 Å, and advances by (-2.5, -4.4) Å."}, "sites_and_saddles_in_RPBE": {"lowest site": {"nearest_neighbours_A": "1 N at 1.91, 1 N at 1.96, 1 Co at 2.40, 1 Co at 2.45, 1 Co at 2.68", "height_over_the_clean_slab's_outermost_atom_A": 0.92, "most_displaced_atom_of_the_slab": "N, by 1.57 Å, with its neighbours 2 Co at 1.89, 1 Ru at 1.91, 1 Co at 1.92 Å", "adatom's_Bader_charge_e": 0.58, "adatom's_Hirshfeld_moment_muB_along_the_top_layer's": 0.8, "change_in_the_work_function_eV": -0.68, "atoms_around_the_adatom_A": "Ru 0.00 0.00 0.00; N 1.70 0.57 -0.64; N -1.80 -0.20 -0.73; Co -0.75 -1.03 -2.03; Co 0.56 1.34 -1.98; Co 1.76 -0.91 -1.80; Co -1.92 1.30 -1.84; Co 0.55 -3.08 -1.88; Co 3.03 1.27 -1.79; Co -3.23 -0.88 -1.81; Co 0.53 -0.18 -3.92; Co -0.74 3.47 -1.90; Co -1.98 -3.09 -2.00"}, "saddle of the hop": {"energy_over_the_lowest_site_eV": 0.638, "nearest_neighbours_A": "1 N at 1.81, 1 Co at 2.32, 1 Co at 2.52, 1 Co at 2.54", "height_over_the_clean_slab's_outermost_atom_A": 0.89, "most_displaced_atom_of_the_slab": "N, by 0.80 Å", "adatom's_Bader_charge_e": 0.3, "adatom's_Hirshfeld_moment_muB_along_the_top_layer's": 0.85, "change_in_the_work_function_eV": -0.67, "adatom's_rough_share_of_the_motion_along_the_path": 0.34, "atoms_around_the_adatom_A": "Ru 0.00 0.00 0.00; N -0.83 -1.54 -0.49; Co -0.96 0.71 -1.99; Co 0.41 -1.67 -1.84; Co 1.60 0.57 -1.89; Co -2.12 -1.58 -1.76; Co 0.34 2.76 -1.82; Co 2.87 -1.60 -1.84; Co -3.38 0.59 -1.96; Co -2.13 2.77 -1.87; N 1.64 3.52 -0.87; Co -0.89 -0.85 -3.89; Co 0.38 1.34 -3.88"}, "other site 1": {"energy_over_the_lowest_site_eV": 0.379, "nearest_neighbours_A": "1 N at 1.85, 1 Co at 2.32, 1 Co at 2.52, 1 Co at 2.53", "height_over_the_clean_slab's_outermost_atom_A": 0.92, "most_displaced_atom_of_the_slab": "N, by 1.43 Å, with its neighbours 1 Ru at 1.85, 1 Co at 1.89, 2 Co at 1.90 Å", "adatom's_Bader_charge_e": 0.28, "adatom's_Hirshfeld_moment_muB_along_the_top_layer's": 1.19, "change_in_the_work_function_eV": -0.74, "atoms_around_the_adatom_A": "Ru 0.00 0.00 0.00; N -1.49 0.85 -0.68; Co 1.06 -0.63 -1.97; Co -0.26 1.67 -1.87; Co -1.59 -0.63 -1.87; Co 2.18 1.56 -1.94; Co -0.27 -2.69 -1.94; Co -2.77 1.58 -1.86; Co -0.27 0.14 -3.90; Co 3.46 -0.60 -1.89; Co 2.24 -2.72 -1.89"}}, "clean_surface": {"work_function_eV": {"RPBE": 5.3, "r²SCAN+rVV10": 5.61}, "top_layer's_d_band_centre_from_the_Fermi_level_eV": {"RPBE": {"Co": -1.47}}, "largest_Hirshfeld_moment_of_an_atom_muB": {"RPBE": 1.87, "r²SCAN+rVV10": 1.96}}, "free_atom": {"moment_muB": {"RPBE": 4.0, "r²SCAN+rVV10": 4.0}}, "run_times": ["r²SCAN+rVV10 relaxation of a bulk metal in the DFT code (2 atoms): 14 s on 8 vCPUs (AMD EPYC).", "r²SCAN+rVV10 relaxation of a clean slab (68 atoms): 422 s on 16 vCPUs (AMD EPYC).", "RPBE relaxation of a bulk metal in the DFT code (2 atoms): 13 s on 8 vCPUs (AMD EPYC).", "RPBE relaxation of a clean slab, 2 runs (68 atoms): 109 to 338 s each on 16 vCPUs (AMD EPYC, AMD EPYC 9755).", "search for sites and paths on the learned potential PET-OMat-S v1.0.0 (69 atoms): 129 s on 8 vCPUs (AMD EPYC).", "RPBE single points that steer the search in the DFT code, 5 runs (69 atoms): 167 to 379 s each on 16 vCPUs (AMD EPYC, AMD EPYC 9755, Intel Xeon).", "search for sites and paths on the learned potential PET-OMat-S v1.0.0, corrected to the DFT points so far, 6 runs (69 atoms): 179 to 412 s each on 8 vCPUs (AMD EPYC).", "RPBE points that settle a minimum, and its search for lower states, in the DFT code, 2 runs (69 atoms): 271 to 559 s each on 16 vCPUs (AMD EPYC, Intel Xeon).", "RPBE points that settle a saddle, and its search for lower states, in the DFT code, 6 runs (69 atoms): 352 to 1,209 s each on 16 vCPUs (AMD EPYC, Intel Xeon).", "RPBE single point of a clean slab, with the search for lower states, in the DFT code (68 atoms): 811 s on 16 vCPUs (Intel Xeon).", "RPBE states of a free atom in the DFT code (1 atoms): 18 s on 8 vCPUs (AMD EPYC).", "r²SCAN+rVV10 single point of a clean slab, with the search for lower states, in the DFT code (68 atoms): 738 s on 16 vCPUs (AMD EPYC 9755).", "r²SCAN+rVV10 states of a free atom in the DFT code (1 atoms): 43 s on 8 vCPUs (AMD EPYC).", "r²SCAN+rVV10 points that settle a minimum, and its search for lower states, in the DFT code (69 atoms): 1,600 s on 16 vCPUs (AMD EPYC 9755).", "r²SCAN+rVV10 points that settle a saddle, and its search for lower states, in the DFT code (69 atoms): 1,574 s on 16 vCPUs (Intel Xeon)."]}